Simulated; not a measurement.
{"formula": "Sc3Zr2TaN6", "space_group": "C2/m", "property": "orbital make-up of the electronic states", "method": {"name": "r²SCAN, with Löwdin's projections of the states", "program": "our DFT code", "known_error": "In our tests on 61 crystals, our DFT code and VASP agreed within 0.05 eV on a centre and 1 point on a share nine times in ten, but another choice of orbitals often changes a share by 10 to 60% of itself, and typically moves a centre by 0.1 eV, or by 0.3 for an early metal's d and 0.7 for a metal's p."}, "notes": ["Our DFT code projects the states on free atoms' orbitals, made orthogonal by Löwdin's method, and our own script averages over energy, so counts and shares are approximate.", "A shell's centre is the mean energy of the middle 80% of its filled states, over all its element's atoms, and its marks are the means around their 10% and 90% points. Its count includes its share of the bonds, so a formally empty shell has one too.", "What a shell has below the lowest energy that is counted, as in the 2s bands of N, O and F, is left out, so its count can be short.", "Energies are from the Fermi level, and states are counted down to −12 eV. A shell may have gaps between its marks, so its centre is a mean and needn't be a level. Weight in a distant band can pull a mark far out, and the centre too.", "Densities of states are of both spins, and are converged to about 5%, except beside narrow peaks and in dips. Those at the Fermi level are averaged over about 0.1 eV, so beside a steep edge they take in its tail.", "The rest of the states lies in shells that aren't named, such as most elements' outer s, or in no orbital, as between the atoms. Most metals' empty p shells aren't projected on, so their neighbours' counts and shares take in part of that weight.", "The d shell of Sc is wide enough to take in part of the neighbours' states, so its weight in the filled states and at the Fermi level can be too high.", "These states are calculated without spin–orbit coupling, which would split Ta 5d."], "structure": {"cell": {"a": 5.5, "b": 9.522, "c": 5.534, "beta": 109.4}, "sites": [["Sc", "2a", 0, 0, 0], ["Sc", "4g", 0, 0.3331, 0], ["Zr", "4h", 0, 0.167, 0.5], ["Ta", "2d", 0, 0.5, 0.5], ["N", "4i", 0.2567, 0, 0.749], ["N", "8j", 0.246, 0.3368, 0.7478]], "relaxed_in": "r²SCAN", "starting_structure": "a calculated one from the Alexandria database"}, "values": {"filled_shells": {"Sc 3d": {"electrons_per_atom": 1.5, "centre_eV": -4.16, "lower_mark_eV": -6.4, "upper_mark_eV": -0.7}, "Zr 4d": {"electrons_per_atom": 2.4, "centre_eV": -4.47, "lower_mark_eV": -6.8, "upper_mark_eV": -0.6}, "Ta 5d": {"electrons_per_atom": 3.1, "centre_eV": -4.5, "lower_mark_eV": -6.7, "upper_mark_eV": -0.4}, "N 2p": {"electrons_per_atom": 4.2, "centre_eV": -5.04, "lower_mark_eV": -6.6, "upper_mark_eV": -3.5}}, "states_at_the_fermi_level_per_eV_per_atom": 0.27, "mean_states_per_eV_per_atom_in_ranges_from_the_fermi_level": {"−1.5 to 0 eV": 0.19, "−0.3 to 0 eV": 0.26, "0 to 0.3 eV": 0.31, "0 to 1.5 eV": 0.35}, "shares_at_the_fermi_level_percent": {"Zr 4d": 28, "Ta 5d": 26, "Sc 3d": 24, "N 2p": 19, "the rest": 3}, "states_at_the_fermi_level_per_eV_per_atom_of_its_element": {"Sc 3d": 0.26, "Zr 4d": 0.46, "Ta 5d": 0.86, "N 2p": 0.1}}, "ground_state": {"method": "r²SCAN", "program": "our DFT code", "energy_above_hull_meV_per_atom": 62, "magnetic_order": "none"}, "notes_on_the_results": {"notes": ["Within 1.5 eV of the Fermi level the density of states, per eV and atom and averaged over about 0.1 eV, is highest (0.42) at the upper end of that range. Within 1.5 eV of the Fermi level it is lowest (0.097) at the lower end of that range."]}, "run_times": {"this_property": ["Our DFT code, r²SCAN single point with density of states (12 atoms, 448 k-points, 2,925-point k-mesh for the density of states): 31 s on 16 vCPUs (AMD EPYC)."]}}